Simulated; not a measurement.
{"formula": "Rb2Be2Si2O7", "space_group": "Pnn2", "property": "Seebeck coefficient against doping and temperature", "of": {"carriers": "holes"}, "method": {"name": "Boltzmann equation at a constant relaxation time, on HSE06's bands with spin–orbit coupling, as our own script fitted them to its levels and r²SCAN's", "program": "The DFT code and BoltzTraP2 26.3.1", "known_error": "In our only tests with gaps over 1 eV in r²SCAN, on three oxides and TiCoSb, whose gaps reach 2.2 eV, it fell short of all 14 measured coefficients, typically by a third. Our checks add no k-points between the lines that a note describes, so a value can occasionally be off by several times what they show, above all where many bands cross near an edge, as in a supercell."}, "notes": ["Each mass is that of one parabolic band with as many holes and the same conductivity or Seebeck coefficient.", "The values without an axis are for grains of all orientations side by side.", "While one sign of carrier conducts, the coefficient depends on how the relaxation time changes with energy, and not on its length. The second set of values has scattering in proportion to the density of states, which in doped crystals missed measurements by more, nearly always falling short, and sometimes had the wrong sign.", "Doping only moves the Fermi level in the static crystal's bands, which is crude at 10²¹ per cm³. Phonon drag and polarons are left out, and whether the crystal can be so doped or so heated isn't calculated.", "The remaining notes are on the crystal's structure and ground state.", "The gap in r²SCAN is typically 20 to 30% too narrow, by our tests."], "caution": "Some of these results are doubtful; see the notes after them.", "structure": {"cell": {"a": 5.146, "b": 8.307, "c": 8.917}, "sites": [["Rb", "2a", 0, 0, 0], ["Rb", "2b", 0, 0.5, 0.0518], ["Be", "4c", 0.0026, 0.257, 0.6869], ["Si", "4c", 0.0022, 0.1976, 0.3561], ["O", "2a", 0, 0, 0.3665], ["O", "4c", 0.0765, 0.2634, 0.5208], ["O", "4c", 0.215, 0.2461, 0.8064], ["O", "4c", 0.2166, 0.2499, 0.2334]], "relaxed_in": "r²SCAN", "starting_structure": "a calculated one from the Materials Project"}, "values": {"net_doping_per_cm3": [1e+18, 1e+19, 1e+20, 1e+21], "seebeck_coefficient_microvolt_per_K": {"300 K": [666, 468, 275, 120], "600 K": [774, 575, 378, 192], "900 K": [829, 631, 433, 240]}, "seebeck_coefficient_with_scattering_by_density_of_states_microvolt_per_K": {"300 K": [598, 400, 206, 38], "600 K": [695, 497, 300, 114], "900 K": [760, 562, 364, 173]}, "seebeck_coefficient_by_axis_microvolt_per_K": {"a": {"300 K": [678, 480, 289, 141], "600 K": [794, 596, 399, 212], "900 K": [844, 645, 447, 253]}, "b": {"300 K": [658, 460, 266, 101], "600 K": [755, 557, 359, 172], "900 K": [809, 611, 413, 220]}, "c": {"300 K": [659, 461, 268, 106], "600 K": [759, 561, 364, 177], "900 K": [820, 622, 424, 232]}}, "conductivity_over_relaxation_time_1e18_per_ohm_m_s": {"300 K": [0.0069, 0.069, 0.67, 5.5], "600 K": [0.0045, 0.045, 0.44, 3.8], "900 K": [0.0031, 0.031, 0.31, 2.8]}, "conductivity_over_relaxation_time_by_axis_1e18_per_ohm_m_s": {"a": {"300 K": [0.0078, 0.077, 0.76, 6.8], "600 K": [0.0058, 0.058, 0.58, 5.3], "900 K": [0.0044, 0.044, 0.44, 4.2]}, "b": {"300 K": [0.0046, 0.046, 0.45, 3.4], "600 K": [0.0027, 0.027, 0.26, 2.2], "900 K": [0.0017, 0.017, 0.17, 1.5]}, "c": {"300 K": [0.0083, 0.082, 0.8, 6.2], "600 K": [0.0049, 0.049, 0.48, 4.0], "900 K": [0.0032, 0.032, 0.32, 2.9]}}, "fermi_level_below_the_valence_band_top_eV": {"300 K": [-0.14, -0.08, -0.01, 0.07], "600 K": [-0.34, -0.23, -0.1, 0.03], "900 K": [-0.58, -0.4, -0.22, -0.04]}, "conductivity_mass_in_electron_masses": {"300 K": [4.1, 4.1, 4.2, 5.1], "600 K": [6.3, 6.3, 6.4, 7.3], "900 K": [9.0, 9.1, 9.1, 9.9]}, "seebeck_mass_in_electron_masses": {"300 K": [3.8, 3.8, 3.9, 4.5], "600 K": [4.4, 4.4, 4.4, 4.5], "900 K": [4.5, 4.5, 4.5, 4.5]}, "highest_power_factor_over_relaxation_time_1e10_W_per_m_K2_s": {"300 K": 7.9, "600 K": 14, "900 K": 16}, "doping_at_that_power_factor_per_cm3": {"300 K": 9e+20, "600 K": 1e+21, "900 K": 1e+21}, "seebeck_coefficient_at_that_power_factor_microvolt_per_K": {"300 K": 127, "600 K": 192, "900 K": 240}, "gap_of_these_bands_eV": 6.23}, "ground_state": {"method": "r²SCAN", "program": "dft", "energy_above_hull_meV_per_atom": 2, "magnetic_order": "none"}, "notes_on_the_results": {"notes": ["The bands are r²SCAN's, corrected by a fit to HSE06's own levels at 38 k-points. Near the edges the fit misses a point that is left out of it by about 2 meV, on average.", "The bands have a gap of 6.23 eV, against a gap of 5.10 eV in r²SCAN with spin–orbit coupling.", "Within 0.3 eV of their top, the valence bands have maxima at Γ (one valley), at the zone-boundary point k = (0, 0.5, 0) (one valley, 0.10 eV lower), at the zone-boundary point k = (0.5, 0.5, 0.5) (one valley, 0.10 eV lower), at the zone-boundary point k = (0, 0, 0.5) (one valley, 0.11 eV lower) and further off at other points. Here k is in the reciprocal axes of the conventional cell. Valleys with a barrier of under 15 meV between them count as one. Where two bands cross, the interpolation can make the crossing look like a valley.", "The sums count the calculated bands' states within 1.2 eV of the band edges, with BoltzTraP2's limit on the Fermi function's argument (fd._FD_XMAX) set to 60. For the second set, our script finds the mean squared velocity at each energy in bins of 0.005 meV, on up to eight randomly shifted k-meshes.", "BoltzTraP2 interpolated the bands from 233 k-points that symmetry leaves distinct, and misses further points near the edges by about 1 meV. The crystal's lattice planes lie up to 8.9 Å apart, so each k-point near a band edge was put on a line of 12 across the zone, at right angles to those planes. As a check, the sums were repeated with lines of half as many, and with a Fourier series that is smoother from one line to the next, each time with other random shifts. That changes the given tables of Seebeck coefficients and conductivities by 3% or less, with a coefficient's size taken as at least 86 μV/K and at most 500.", "The highest power factor is sought among the dopings of 10¹⁷ to 10²¹ per cm³ that give the coefficient the carriers' own sign, and leave the Fermi level within 0.5 eV of the gap. At 600 and 900 K it is still rising at one of those limits."]}, "run_times": {"this_property": ["r²SCAN+SOC single point with band energies, 4 runs (26 atoms, 24 k-points): from 35 s (bands at 8 k-points) to 1.7 min (bands at 45 k-points) on 16 vCPUs (Intel Xeon), summing to 3.8 min.", "Gaussian-process model of a hybrid's correction to the bands, 3 runs: 1 s each on 4 vCPUs (AMD EPYC), summing to 3 s.", "HSE06+SOC single point with band energies, 2 runs (26 atoms, 12 k-points, light settings): 69 s (bands at 12 k-points) and 95 s (bands at 18 k-points) on 32 vCPUs (AMD EPYC).", "r²SCAN+SOC single point with band energies, 2 runs (26 atoms, 24 k-points): 2.0 min (bands at 81 k-points) and 3.1 min (bands at 80 k-points) on 16 vCPUs (Intel Xeon).", "BoltzTraP2, band interpolation and Boltzmann transport, 3 runs (26 atoms, 32 bands): from 43 s (159 irreducible k-points) to 49 s (233 irreducible k-points) on 4 vCPUs (Intel Xeon), summing to 2.3 min.", "BoltzTraP2, band interpolation and search for valleys (26 atoms, 32 bands, 78 irreducible k-points): 3 s on 4 vCPUs (Intel Xeon).", "Together these used 4.0 vCPU-hours."]}}